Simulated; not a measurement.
{"formula": "PdTeI2", "space_group": "P-1", "property": "Bader charges", "method": {"name": "r²SCAN+rVV10, with Bader's analysis of the density", "program": "our DFT code", "known_error": "In our tests on over 100 crystals, our DFT code's and VASP's mean charges of an element differed by 0.01 e in the median, and by about 0.3 e at most, in perchlorates, where our DFT code's match a calculation with all the electrons."}, "notes": ["A Bader charge is not an oxidation state: in a salt it's usually smaller, and in an alloy it also counts how the atoms share the space.", "Our own script averages the atoms' charges, and gives any maximum of the density on a bond between two like atoms of a non-metal or metalloid to those atoms.", "The values leave out spin–orbit coupling."], "caution": "The crystal's structure or ground state is in some doubt; see the notes after the results.", "structure": {"cell": {"a": 4.151, "b": 7.009, "c": 9.319, "alpha": 68, "beta": 84.76, "gamma": 86.71}, "sites": [["Pd", "2i", 0.2443, 0.2552, 0.4865], ["Te", "2i", 0.309, 0.9912, 0.3498], ["I", "2i", 0.1869, 0.4607, 0.6883], ["I", "2i", 0.2764, 0.7934, 0.9214]], "relaxed_in": "r²SCAN+rVV10", "starting_structure": "a calculated one from the Materials Project"}, "values": {"mean_charges_e": {"Pd": -0.03, "Te": 0.45, "I": -0.21}, "mean_basin_volumes_Å3": {"Pd": 18.8, "Te": 26.9, "I": 39.7}}, "ground_state": {"method": "r²SCAN+rVV10", "program": "our DFT code", "energy_above_hull_meV_per_atom": 6, "magnetic_order": "none"}, "notes_on_the_results": {"notes": ["The remaining notes are on the crystal's structure and ground state.", "In r²SCAN+rVV10, a gap as narrow as this crystal's is often half the real one, or less."]}, "run_times": {"this_property": ["Our DFT code, r²SCAN+rVV10 single point with Bader charges (8 atoms, 160 k-points): 15 s on 16 vCPUs (AMD EPYC)."]}}